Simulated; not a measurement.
{"formula": "Ru4Rh5", "space_group": "I4/mmm", "property": "relaxed structure and formation energy", "method": {"name": "r²SCAN", "program": "dft", "known_error": "On alloys and other crystals with few anions or none in our tests, it missed measured formation enthalpies by 0.05 eV per atom and volumes by 1.5% on average. Its competing phases and elements may have used any of our builds. Put on one zero, their energies agreed within 0.13 meV per atom in nine of ten, but about one magnetic run in fifty ended in another state."}, "notes": ["A learned potential took the relaxation's first steps, and DFT finished it. No distortion of lower symmetry was looked for, except any that an order of spins or orbitals brings, so the crystal may be unstable against one.", "The hull is built from a list of measured and predicted phases of these elements, in the same method. Most of those were relaxed by a learned potential and then loosely by DFT, which in a few left the potential's cell as it was.", "In our tests the cohesive energies of 22 transition metals missed by 0.4 eV per atom on average, and a compound carries its elements' errors in proportion.", "The states at the Fermi level are averaged over about 0.1 eV.", "A label such as Rh1 counts that element's sites, in the structure's order.", "The formation energy is relative to hcp Ru and fcc Rh.", "Our list of phases has no other structure of this formula, so none was compared."], "values": {"formation_energy_eV_per_atom": 0.017, "energy_above_hull_meV_per_atom": 24, "cohesive_energy_eV_per_atom": 5.8, "band_gap_eV": 0.0, "states_at_fermi_level_per_eV_per_atom": 0.9, "unenhanced_sommerfeld_coefficient_mJ_per_K2_per_mol_of_atoms": 2.13, "density_g_per_cm3": 12.43, "volume_Å3_per_atom": 13.63, "magnetic_order": "none", "dimensions_of_bonding": 3, "is_polar": false, "nearest_neighbours_Å": {"Ru–Ru": 2.58, "Rh–Rh": 2.66}, "neighbours": {"Ru": "5 Ru (1 at 2.58 and 4 at 2.63 Å) and 7 Rh (2 at 2.67, 4 at 2.71 and 1 at 2.74 Å) [cuboctahedron]", "Rh1": "8 Rh at 2.69 Å and 4 Ru at 2.74 Å [cuboctahedron]", "Rh2": "6 Rh (2 at 2.66, 2 at 2.69 and 2 at 2.71 Å) and 6 Ru (2 at 2.67 and 4 at 2.71 Å) [cuboctahedron]"}, "lowest_mixture_of_other_formulas": [{"formula": "RuRh", "space_group": "P-3m1", "share_of_atoms": 0.857, "formation_energy_eV_per_atom": -0.008, "structure_is_from": "Alexandria"}, {"formula": "RuRh8", "space_group": "I4/mmm", "share_of_atoms": 0.143, "formation_energy_eV_per_atom": -0.002, "structure_is_from": "Alexandria"}], "energy_above_that_mixture_meV_per_atom": 24}, "structure": {"cell": {"a": 8.047, "c": 3.79}, "sites": [["Ru", "8i", 0.3399, 0, 0], ["Rh", "2a", 0, 0, 0], ["Rh", "8h", 0.3318, 0.3318, 0]], "relaxed_in": "r²SCAN", "before_relaxation": {"source": "a calculated one from the Alexandria database", "space_group": "I4/mmm", "cell": {"a": 8.144, "c": 3.82}, "sites": [["Ru", "8i", 0.3401, 0, 0], ["Rh", "2a", 0, 0, 0], ["Rh", "8h", 0.332, 0.332, 0]]}}, "notes_on_the_results": {"notes": ["No lower state came from starting with parallel or opposed spins."]}, "run_times": {"relaxation_and_ground_state": ["The learned potential PET-MAD, first guess at the structure, which DFT may not use (9 atoms): 12 s on 4 vCPUs (AMD EPYC).", "r²SCAN single point, 18 runs: from 4 s (9 atoms, 81 k-points, spin-polarised) to 2.7 min (18 atoms, 180 k-points, spin-polarised, light settings) on 4 vCPUs, summing to 8.9 min.", "r²SCAN relaxation, 2 runs (9 atoms): 10 s (320 k-points, 5 steps) and 14 s (648 k-points, 4 steps) on 4 vCPUs.", "r²SCAN single point with band energies (9 atoms, 375 k-points, bands at 159 k-points): 20 s on 4 vCPUs (Intel Xeon 6975P-C).", "Together these used 39 vCPU-minutes."]}}